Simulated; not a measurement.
{"formula": "Y3SbO7", "space_group": "Cmcm", "property": "surface energy and band edges", "of": {"face": "(0 1 1)", "termination": "O, with 2 O at 0.17 Å beneath it as cut"}, "method": {"name": "r²SCAN on a slab, with HSE06 for the band edges that are marked so", "program": "dft", "known_error": "In our tests on ten faces, ionisation energies were on average 0.4 eV off in HSE06 and 0.8 in r²SCAN, and up to 1.1 and 1.7 too low (MgO), and seven faces' affinities 0.3 and 0.4 eV off on average, and up to 0.9 and 1.2; the surface energy is untested."}, "notes": ["The band edges are the crystal's own, and leave out the face's states in the gap.", "The cut breaks 12.6 Y–O (2.27 to 2.40 Å) and 2.1 Sb–O (2.00 Å) bonds per nm², for the two new faces together.", "The slab is bare and stoichiometric. A learned potential (PET-OMat) chose its cut and starting positions, from which r²SCAN relaxed it, with its middle held. A reconstruction may have been missed.", "The values leave out spin–orbit coupling.", "The remaining notes are on the crystal's structure and ground state.", "The gap in r²SCAN is typically 20 to 30% too narrow, by our tests."], "caution": "The crystal's structure or ground state is in some doubt; see the notes after the results.", "values": {"surface_energy_J_per_m2": 1.08, "ionisation_energy_eV": 6.42, "electron_affinity_eV": 2.58, "ionisation_energy_hse06_eV": 7.14, "electron_affinity_hse06_eV": 2.28, "gap_at_face_eV": 2.89, "filled_surface_states_above_valence_top_eV": 0.19, "empty_surface_states_below_conduction_bottom_eV": 0.76, "tensile_surface_stress_averaged_over_directions_N_per_m": 2.4, "outer_atoms_move_out_from_slab_middle_A": {"O": -0.03}}, "structure": {"cell": {"a": 7.422, "b": 10.495, "c": 7.462}, "sites": [["Y", "4a", 0, 0, 0], ["Y", "8g", 0.2343, 0.2656, 0.25], ["Sb", "4b", 0, 0.5, 0], ["O", "4c", 0, 0.1376, 0.25], ["O", "4c", 0, 0.4322, 0.25], ["O", "4c", 0, 0.8703, 0.25], ["O", "16h", 0.1959, 0.3755, 0.5299]], "relaxed_in": "r²SCAN", "starting_structure": "a calculated one from the Materials Project", "slab": {"atoms": 132, "thickness_A": 18.2, "surface_cell": {"a": 7.42, "b": 12.88, "gamma": 90.0}}}, "ground_state": {"method": "r²SCAN", "program": "dft", "energy_above_hull_meV_per_atom": 0, "magnetic_order": "none"}, "notes_on_the_results": {"notes": ["The remaining notes are on the crystal's structure and ground state.", "Learned potentials relaxed some other structures of this formula and put them higher, and DFT didn't calculate them, so one may still be lower."]}, "run_times": {"this_property": ["The learned potential PET-OMat, first guess at the structure, which DFT may not use (22 atoms): 13 s on 4 vCPUs (AMD EPYC).", "The learned potential PET-OMat, screening and relaxations of candidate slabs, 4 runs: from 2.6 min (at most 200 atoms, 1 face) to 9.0 min (at most 128 atoms, 13 faces) on 16 vCPUs, summing to 19 min.", "r²SCAN relaxation in a fixed cell, 6 runs (cell with vacuum): from 25 s (44 atoms, 9 k-points, 5 steps) to 2.1 min (132 atoms, 6 k-points, 7 steps) on 16 vCPUs (AMD EPYC), summing to 6.9 min.", "r²SCAN single point, 11 runs: from 10 s (44 atoms, 32 k-points) to 99 s (132 atoms, 8 k-points, cell with vacuum) on 16 vCPUs (AMD EPYC), summing to 7.2 min.", "r²SCAN single point, 3 runs: from 10 s (22 atoms, 48 k-points) to 25 s (44 atoms, 4 k-points, cell with vacuum) on 4 vCPUs (AMD EPYC), summing to 48 s.", "r²SCAN single point with band energies, 3 runs (cell with vacuum): from 66 s (66 atoms, 12 k-points, bands at 20 k-points) to 3.1 min (132 atoms, 8 k-points, bands at 17 k-points) on 16 vCPUs (AMD EPYC), summing to 6.4 min.", "r²SCAN single point with band energies, 2 runs (22 atoms, bands at 1 k-point): 8 s (3×3×3 k-mesh) and 9 s (36 k-points) on 4 vCPUs (AMD EPYC).", "HSE06 single point with band energies (22 atoms, 3×3×3 k-mesh, bands at 1 k-point): 17 s on 16 vCPUs (AMD EPYC).", "HSE06 single point, 3 runs (cell with vacuum): from 44 s (44 atoms, 4 k-points) to 89 s (88 atoms, 2 k-points) on 16 vCPUs (AMD EPYC), summing to 3.5 min.", "Together these used 12 vCPU-hours.", "These runs were for 3 cuts of its faces together."]}}